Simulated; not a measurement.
{"formula": "SbOF3", "space_group": "Immm", "property": "band gap", "method": {"name": "HSE06, without phonons or spin–orbit coupling, but for the values that name the coupling", "program": "dft", "known_error": "In our tests on 31 oxides and halides of Zn, Cd, Ga, In, Ge, Sn or Sb, HSE06's gap was nearly always narrower than the measured one, by 0.55 eV on average."}, "notes": ["The change that spin–orbit coupling makes to the gap is from HSE06 made self-consistent with it.", "Coordinates of k are in the reciprocal axes of the conventional cell."], "caution": "The crystal's structure or ground state is in some doubt; see the notes after the results.", "structure": {"cell": {"a": 3.748, "b": 4.066, "c": 8.143}, "sites": [["Sb", "2a", 0, 0, 0], ["O", "2b", 0, 0.5, 0.5], ["F", "2d", 0.5, 0, 0.5], ["F", "4i", 0, 0, 0.2293]], "relaxed_in": "r²SCAN+rVV10", "starting_structure": "a calculated one from the Materials Project"}, "values": {"band_gap_eV": 3.76, "gap_type": "indirect", "valence_top_at": "zone-boundary point k = (0.5, 0, 0.5)", "conduction_bottom_at": "Γ", "least_direct_gap_eV": 4.21, "least_direct_gap_at": "Γ", "band_gap_with_spin_orbit_eV": 3.76, "least_direct_gap_with_spin_orbit_eV": 4.22}, "ground_state": {"method": "r²SCAN+rVV10", "program": "dft", "energy_above_hull_meV_per_atom": 37, "band_gap_eV": 2.53, "band_gap_with_spin_orbit_eV": 2.54, "magnetic_order": "none"}, "notes_on_the_results": {"notes": ["The remaining notes are on the crystal's structure and ground state.", "Another structure of this formula, one built by analogy with a form of IOF₃, in space group P2_12_12_1, whose strongest bonds, judged by their lengths, form a three-dimensional network, lies 31 meV per atom below the crystal."]}, "run_times": {"this_property": ["HSE06 single point with band energies (5 atoms, 128 k-points, bands at 1 k-point): 6 s on 16 vCPUs (AMD EPYC).", "HSE06 single point (5 atoms, 48 k-points): 6 s on 16 vCPUs (Intel Xeon).", "HSE06+SOC single point (5 atoms, 48 k-points): 15 s on 16 vCPUs (Intel Xeon).", "Together these used 7.2 vCPU-minutes."]}}